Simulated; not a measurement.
{"formula": "Ba2TiSnO6", "space_group": "Fm-3m", "property": "band gap", "method": {"name": "HSE06, without phonons or spin–orbit coupling, but for the values that name the coupling", "program": "dft"}, "notes": ["The change that spin–orbit coupling makes to the gap is from HSE06 made self-consistent with it."], "structure": {"cell": {"a": 8.124}, "sites": [["Ba", "8c", 0.25, 0.25, 0.25], ["Ti", "4a", 0, 0, 0], ["Sn", "4b", 0.5, 0.5, 0.5], ["O", "24e", 0.2441, 0, 0]], "relaxed_in": "r²SCAN", "starting_structure": "a calculated one from the Alexandria database"}, "values": {"band_gap_eV": 4.48, "gap_type": "indirect", "valence_top_at": "Γ", "conduction_bottom_at": "X", "least_direct_gap_eV": 4.54, "least_direct_gap_at": "X", "band_gap_with_spin_orbit_eV": 4.48, "least_direct_gap_with_spin_orbit_eV": 4.54}, "ground_state": {"method": "r²SCAN", "program": "dft", "energy_above_hull_meV_per_atom": 0, "band_gap_eV": 3.41, "band_gap_with_spin_orbit_eV": 3.41, "magnetic_order": "none"}, "notes_on_the_results": {"on_the_method": {"known_error": "In our tests on 35 oxides of early transition metals to which it gave over 4 eV, HSE06's gap was always wider than the measured one, mostly an edge of absorption, by 1.0 eV on average."}}, "run_times": {"this_property": ["HSE06 single point (10 atoms, 4×4×4 k-mesh): 8 s on 16 vCPUs (AMD EPYC).", "HSE06 single point with band energies (10 atoms, 3×3×3 k-mesh, bands at 1 k-point): 7 s on 16 vCPUs (AMD EPYC).", "HSE06+SOC single point with band energies (10 atoms, 3×3×3 k-mesh, bands at 1 k-point): 40 s on 16 vCPUs (AMD EPYC).", "Together these used 15 vCPU-minutes."]}}